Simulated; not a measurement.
{"property": "core-level binding energies and their shifts (XPS)", "surface": "α-cristobalite SiO₂(101) with 4.9 single silanols per nm²", "species": "aniline (aniline), adsorbed whole. No atom of it is within bonding distance of the surface. It donates 1 hydrogen bond and accepts 1 hydrogen bond.", "structure_from": "r²SCAN+rVV10 in our DFT code relaxed it, after a search with a learned potential. It's the lowest structure found in which the adsorbate stays whole, and its reactions, which may lead lower, weren't searched for. In that functional it lies at -0.85 eV from the clean slab and the free adsorbate.", "series": ["Core levels after adsorption of ammonia and the primary amines, RNH2, on α-cristobalite SiO₂(101) with 4.9 single silanols per nm², changing the group R", "Core levels after adsorption of substituted benzenes on α-cristobalite SiO₂(101) with 4.9 single silanols per nm², changing the substituent", "Core levels after adsorption of aniline on hydroxylated crystalline oxides, changing the oxide", "Core levels after adsorption of aniline on hydroxylated SiO₂, changing its form and face", "Core levels after adsorption of aniline on the metals, nitrides and oxides that meet in selective deposition, changing the surface", "Core levels after adsorption of aniline on α-cristobalite SiO₂(101), changing how the surface is ended"], "slab": "The slab was cut from the bulk crystal, with two sheets of tetrahedra. Its lowest layers are held at the bulk's places, and their cut bonds are capped with H. Its top was annealed with the learned potential PET-MAD-S 1.6, and r²SCAN+rVV10 then chose among several forms. Here its cell has 64 O, 32 Si, 23 H, N and 6 C in all, on 1.63 nm², which makes 0.61 of the added species per nm².", "definition": "A binding energy is the energy that takes one electron out of that atom's core shell, with the other electrons relaxed and the nuclei held, as in the main line of an X-ray photoelectron spectrum (XPS). It counts from the clean face's vacuum level, with the substrate's own lines held where they are on the clean face, as spectra are aligned in practice. A measured spectrum counts from the sample's Fermi level, and so lies several eV lower, so it's the distances between the lines here, the substrate's included, that compare with one. A shift is this line less the other, so that a positive one is a higher binding energy. Its initial-state part is the change in the depth of the shell's Kohn–Sham level without a hole, and its final-state part is the rest, which is negative where the hole is better screened. Satellites, multiplets and vibrations are left out.", "method": "Plane-wave PAW DFT in VASP 6.6.1, in r²SCAN, HSE06 and PBEsol, all on that one structure, with a cutoff of 450 eV, real-space projectors, Gaussian smearing of 0.05 eV, the Γ point, and the Coulomb kernel cut off across the vacuum. The PAW files are O, Si_GW, H, N_GW and C. Each energy is the difference of two self-consistent total energies, with and without the hole (ΔSCF). The hole is spherical and has no spin, and the rest of the core is frozen. The runs have no spin. The electron leaves the slab. Our own classical correction turns the thin slab, with a hole in every cell, into a thick solid with one hole. It treats the hole as a charge in a layered dielectric (after Komsa and Pasquarello, Phys. Rev. Lett. 110, 095505, 2013), whose permittivity is the slab's own answer to a field in r²SCAN. With a hole the bands' fillings are held, with few or no empty bands, so VASP's warnings of too few bands and of their order are expected. The energy is minimised until a step gains under 3 meV, or for at most 16 steps (twice, if those still gain over 30), in PBEsol from the ground state's orbitals, and then in each other functional from the last one's. That aims at the state which grows out of the ground state, though where the hole pulls an empty level down, electrons can drift into it. Charges are Bader's, from critic2, and count the hole's own. They're only a rough guide to a shift, since a hole makes its atom's basin swell, and the border between two atoms of one element moves easily. So a species' gain of Bader electrons overstates what the hole draws from the slab, most of all where its atom is bonded to the surface. A bond here is a distance within about 0.4 Å of the sum of two covalent radii.", "scale": "The calculation gives only differences, so each functional is made to match one measured line of each element, which no shift depends on: N 1s at 405.52 eV in NH3 gas (as given by Jana and Herbert, 2023); C 1s at 290.84 eV in CH4 gas (as given by Wang and Chong, 2025); O 1s at 539.9 eV in H2O gas (as given by Ozaki et al., 2016); Si 2p3/2 at 107.1 eV in SiH4 gas (our estimate from the 107.3 eV that Ozaki et al., 2016 give for Si 2p, which we take for the doublet's centre).", "known_errors": "Our lab check was on OH, water and small molecules on oxides, half of them on TiO₂. r²SCAN missed 14 measured shifts between two lines of one element in one sample by 0.30 eV on average, or 11% of their mean size (HSE06 by 0.31 eV and PBEsol by 0.29 eV), and by 1.1 at most, and had the right sign in 14 of the 14 of 0.2 eV or more. It missed 4 distances between lines of unlike elements by 0.34 eV on average, or 0.16% (HSE06 by 0.26 eV and PBEsol by 0.53 eV), and by 0.5 at most. That met our own marks. It had no case like this one, with such a species on this sort of substrate, so these values' errors may be larger. On the molecules by which we chose the PAW files, r²SCAN's shifts differed on average from those of all-electron PySCF, whose whole core relaxes, by 0.04 eV for N (1%; 8 molecules; 0.02 eV in the final-state part alone), 0.05 eV for C (1%; 10 molecules; 0.03 eV in the final-state part alone), 0.03 eV for O (2%; 8 molecules; 0.05 eV in the final-state part alone) and 0.18 eV for Si (7%; 6 molecules; 0.11 eV in the final-state part alone). In tests on a few insulators and semiconductors, a line moved by 0.03 eV on average and 0.16 at most with the holes twice as far apart, at the same coverage (21 holes, in PBEsol); by 0.03 eV on average and 0.10 at most with a thicker slab (9 holes, in PBEsol); by 0.01 eV on average and 0.08 at most with a finer k-mesh (15 holes, in PBEsol); by 0.03 eV on average and 0.13 at most with a cutoff of 600 eV and exact projectors (9 holes, in r²SCAN). Between our thin slabs of one compound, the distance of the substrate's own lines from each other varies by up to about 0.4 eV (0.7 in SrTiO₃). No shift of a surface species from a free molecule was checked against measurements, and such a one also has the error of the face's vacuum level. The lines are for this coverage, and include the field of the species in the other cells. In three PBEsol tests outside metals, a quarter of the coverage moved a line by 0.14 to 0.37 eV, or 14 to 27% of the species' change to the vacuum level. A line also depends on its structure: bonds 0.02 Å shorter moved one molecule's Hf 4f by 0.22 eV.", "substrate": {"about": "Its own lines are of a hole on one atom near the clean slab's middle, which is only 4 Å under its outermost atoms, moved by their initial-state shifts to the mean of that element's atoms there.", "binding_energy_eV": {"Si 2p3/2": {"r²SCAN": 108.64, "HSE06": 108.69, "PBEsol": 108.4}, "O 1s": {"r²SCAN": 537.97, "HSE06": 537.95, "PBEsol": 537.94}}, "electronic_permittivity_in_the_slab's_middle_in_r²SCAN": 2.2, "change_of_the_vacuum_level_from_the_clean_face's_in_r²SCAN_eV": -0.42}, "lines": [{"line": "N 1s", "atom": "N1", "which_is": "N in aniline (which has no bond to the surface), bonded to 2 H and C", "atoms_like_it_with_itself": 1, "bond_lengths_ang": {"H": [1.01, 1.01], "C": [1.4]}, "hydrogen_bonds": ["accepted from O, 1.89 Å from the H", "donated to O, 2.09 Å from the H"], "height_over_the_clean_face's_outermost_heavy_atom_ang": 1.7, "binding_energy_eV": {"r²SCAN": 405.3, "HSE06": 405.3, "PBEsol": 405.3}, "shifts": [{"from": "free aniline's N bonded to 2 H and C", "eV": {"r²SCAN": 0.01, "HSE06": 0.02, "PBEsol": -0.01}, "initial-state_part_in_r²SCAN_eV": 0.77, "final-state_part_in_r²SCAN_eV": -0.76}], "in_r²SCAN": {"bader_charge_without_and_with_the_hole_e": [-1.27, -1.25], "species'_gain_of_bader_electrons_with_the_hole": 0.09, "correction_for_the_hole's_images_already_included_eV": 2.24}}, {"line": "C 1s", "atom": "C2", "which_is": "C in aniline (which has no bond to the surface), bonded to 2 C and N", "atoms_like_it_with_itself": 1, "bond_lengths_ang": {"C": [1.4, 1.4], "N": [1.4]}, "height_over_the_clean_face's_outermost_heavy_atom_ang": 1.9, "binding_energy_eV": {"r²SCAN": 291.54, "HSE06": 291.61, "PBEsol": 291.57}, "shifts": [{"from": "free aniline's C bonded to N and 2 C", "eV": {"r²SCAN": 0.2, "HSE06": 0.2, "PBEsol": 0.17}, "initial-state_part_in_r²SCAN_eV": 0.88, "final-state_part_in_r²SCAN_eV": -0.68}], "in_r²SCAN": {"bader_charge_without_and_with_the_hole_e": [0.27, -0.85], "species'_gain_of_bader_electrons_with_the_hole": 0.07, "correction_for_the_hole's_images_already_included_eV": 2.26}}, {"line": "C 1s", "atom": "C3", "which_is": "C in aniline (which has no bond to the surface), bonded to H and 2 C", "atoms_like_it_with_itself": 5, "bond_lengths_ang": {"H": [1.08], "C": [1.39, 1.39]}, "height_over_the_clean_face's_outermost_heavy_atom_ang": 1.5, "binding_energy_eV": {"r²SCAN": 290.22, "HSE06": 290.29, "PBEsol": 290.24}, "shifts": [{"from": "free aniline's C bonded to H and 2 C (the one at 290.07 eV in r²SCAN, 1.39 and 1.39 Å from its heavy neighbours)", "eV": {"r²SCAN": 0.15, "HSE06": 0.14, "PBEsol": 0.11}, "initial-state_part_in_r²SCAN_eV": 0.81, "final-state_part_in_r²SCAN_eV": -0.66}], "in_r²SCAN": {"bader_charge_without_and_with_the_hole_e": [0.08, -1.23], "species'_gain_of_bader_electrons_with_the_hole": 0.06, "range_of_the_like_atoms'_initial-state_shifts_from_this_one_eV": [-0.19, 0.12], "correction_for_the_hole's_images_already_included_eV": 2.25}}], "agreement_of_the_functionals": {"shifts_whose_sign_they_agree_on": 2, "shifts_whose_sign_they_disagree_on": 0, "other_shifts_within_0.1_eV_of_zero_in_one_or_more": 1, "their_mean_span": "0.03 eV, or 26% of the shifts' mean size"}, "structure": {"about": "In Å, with z along the outward normal. The atoms with lines are numbered, and the rest of the species and the slab's nearest atoms follow.", "cell_ang": [[12.857, 0.0, 0.0], [-2.052, 12.692, 0.0], [0.0, 0.0, 22.0]], "atoms": ["N1 0.00 0.00 0.00", "C2 -1.37 -0.15 0.25", "C3 -3.45 -1.31 -0.12", "C -2.07 0.85 0.94", "C -3.45 0.77 1.08", "C -4.15 -0.31 0.54", "C -2.08 -1.23 -0.27", "H 0.45 -0.82 -0.39", "H 0.53 0.40 0.77", "H -1.53 1.71 1.33", "H -3.98 1.56 1.61", "H -5.23 -0.36 0.64", "H -3.98 -2.16 -0.53", "H -1.54 -2.02 -0.78", "H 0.69 1.28 -1.20", "O 1.55 -1.76 -1.90", "H -2.50 1.25 -1.24", "H 2.48 -1.61 -1.66", "O -2.78 -2.89 -3.00", "O -4.37 -4.60 -1.65", "O 1.35 1.94 -1.51", "O -1.63 -0.50 -3.47", "Si -4.04 -3.89 -3.09", "Si -1.72 -2.06 -3.91", "O -2.36 1.71 -2.08", "O -0.25 -2.66 -3.62", "O -5.37 -3.03 -3.44", "H -4.03 -5.48 -1.51", "Si 1.31 -2.32 -3.41"]}, "run_times": ["the ground state of a slab in VASP, in PBEsol and then r²SCAN and then HSE06, with its answer to a field (126 atoms): 1,259 s on 16 vCPUs (Intel Xeon).", "a core hole of a slab in VASP, in PBEsol and then r²SCAN and then HSE06, 3 runs (126 atoms): 545 to 668 s each on 16 vCPUs (AMD EPYC)."]}